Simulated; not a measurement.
{"formula": "C12H10Cl2Cu2N2", "space_group": "P2_1/c", "property": "spin–orbit splittings at the band edges", "method": {"name": "r²SCAN with spin–orbit coupling", "program": "dft", "known_error": "In our tests on 11 semiconductors with no atom heavier than tellurium, r²SCAN's split-off energies were typically 5% under the measured ones (in Carrier and Wei, arXiv:cond-mat/0403409), while its gaps are usually too narrow, and its spin splittings have had only one test against measurement (Sakano et al., arXiv:1205.3005)."}, "notes": ["The bands, and so the gap, were made self-consistent with spin–orbit coupling, with no atom moved.", "The crystal has an inversion, which with time reversal keeps every level twofold, so no band's spins are split.", "Coordinates of k are in the reciprocal axes of the conventional cell.", "The remaining notes are on the crystal's structure and ground state.", "r²SCAN binds monovalent Cu in halides too weakly against divalent Cu and the metal, by 0.3 to 0.5 eV for each Cu atom in our tests against measurement. So it makes the real CuCl, CuBr and CuI unstable, and halides with less Cu too stable.", "r²SCAN+rVV10 puts Cu's and Ag's filled d levels too high, so such a compound's gap is typically 0.6 to 1.1 eV too narrow, and can close."], "structure": {"cell": {"a": 3.643, "b": 14.876, "c": 10.673, "beta": 93.97}, "sites": [["N", "4e", 0.1864, 0.1884, 0.4773], ["H", "4e", 0.0985, 0.7076, 0.1943], ["H", "4e", 0.1564, 0.6281, 0.6738], ["H", "4e", 0.2311, 0.0075, 0.1259], ["H", "4e", 0.42, 0.1508, 0.1902], ["H", "4e", 0.4623, 0.1839, 0.6523], ["Cu", "4e", 0.2415, 0.0601, 0.4479], ["C", "4e", 0.0152, 0.2418, 0.3892], ["C", "4e", 0.0182, 0.6665, 0.5983], ["C", "4e", 0.0935, 0.0296, 0.0378], ["C", "4e", 0.125, 0.1246, 0.0124], ["C", "4e", 0.3031, 0.1803, 0.1034], ["C", "4e", 0.3279, 0.2284, 0.583], ["Cl", "4e", 0.2951, 0.5013, 0.1628]], "relaxed_in": "r²SCAN+rVV10", "starting_structure": "a measured one from the Crystallography Open Database"}, "values": {"r²SCAN_gap_without_the_coupling_eV": 0.83, "r²SCAN_gap_with_the_coupling_eV": 0.82, "valence_top_at": "Γ", "conduction_bottom_at": "near k = (0.45, 0, 0.14)", "valence_spin_splitting_meV": 0, "valence_spin_splitting_coefficient_α_eV_Å": 0, "conduction_spin_splitting_meV": 0, "conduction_spin_splitting_coefficient_α_eV_Å": 0}, "ground_state": {"method": "r²SCAN+rVV10", "program": "dft", "energy_above_hull_meV_per_atom": 240, "magnetic_order": "none"}, "notes_on_the_results": {"notes": ["Without the coupling, neither edge is a threefold level that lies clear of the other bands, so no split-off energy is given.", "The remaining notes are on the crystal's structure and ground state.", "Its volume ends 6% smaller than in the measured structure from which it began. The calculation leaves out thermal and zero-point expansion."]}, "run_times": {"this_property": ["r²SCAN single point, 2 runs (56 atoms): 10 s (20 k-points) and 24 s (72 k-points) on 16 vCPUs (AMD EPYC).", "r²SCAN single point with band energies, 2 runs (56 atoms, 56 k-points): 20 s (bands at 20 k-points) and 37 s (bands at 107 k-points) on 16 vCPUs (AMD EPYC).", "r²SCAN+SOC single point with band energies (56 atoms, 24 k-points, with a search for the band edges over many further k-points): 37 s on 16 vCPUs (AMD EPYC).", "Together these used 34 vCPU-minutes."]}}